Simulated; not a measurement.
{"formula": "Ag2InGaTe4", "space_group": "I-4", "property": "infrared spectrum", "method": {"name": "r²SCAN+rVV10, from the harmonic vibrations at Γ and the Born charges, with the response to a field in r²SCAN", "program": "dft", "known_error": "In our tests of r²SCAN on 200 measured infrared and Raman lines of 41 crystals, half of the frequencies were within 1.6% and nine in ten within 7%, soft ones worst, but no intensity was compared with a measurement."}, "notes": ["By symmetry, the optical modes are 3A, seen in Raman spectra alone; and 6B + 6E, seen in both Raman and infrared spectra.", "The lines are at their harmonic, transverse frequencies. Stability away from Γ wasn't calculated. Only some are described one by one, mostly the strongest. Intensities are areas, averaged over directions and for a mole of the formula as it's written. A relative one has the largest as 100. Brackets give the direction of the field that is absorbed. Only the main shares of the kinetic energy are given. A line with no motion named may still stretch bonds.", "The values leave out spin–orbit coupling.", "The remaining notes are on the crystal's structure and ground state.", "r²SCAN+rVV10 puts Cu's and Ag's filled d levels too high, so such a compound's gap is typically 0.6 to 1.1 eV too narrow, and can close.", "With spin–orbit coupling a gap in r²SCAN+rVV10 is usually too narrow, so it needn't be nearer the real one than the gap without."], "caution": "Some of these results are doubtful; see the notes after them.", "values": {"infrared_active_lines": 12, "strongest_line_cm-1": null}, "structure": {"cell": {"a": 6.4, "c": 12.415}, "sites": [["Ag", "2a", 0, 0, 0], ["Ag", "2c", 0, 0.5, 0.25], ["In", "2b", 0, 0, 0.5], ["Ga", "2d", 0, 0.5, 0.75], ["Te", "8g", 0.2373, 0.2573, 0.8697]], "relaxed_in": "r²SCAN+rVV10", "starting_structure": "a calculated one from the Materials Project"}, "ground_state": {"method": "r²SCAN+rVV10", "program": "dft", "energy_above_hull_meV_per_atom": 2, "magnetic_order": "none"}, "notes_on_the_results": {"notes": ["The response to a field didn't converge with the k-points. The DFT code puts the error of ε∞ at 1.5. So the spectrum's numbers are only as calculated, and none but the number of lines counts as a value.", "Of the other modes, the infrared spectrum allows those at 47, 54, 58 and 124 cm⁻¹, and forbids those at 122, 126 and 140 cm⁻¹.", "The Born charges, as means over directions and each element's atoms, are 1.12 for Ag, 2.80 for In, 2.59 for Ga and −1.91 for Te.", "The highest longitudinal wave lies at 208 cm⁻¹."]}, "run_times": {"this_property": ["r²SCAN+rVV10 finite-difference Γ-point phonons with their ground state (8 atoms, 144 k-points): 9.2 min on 16 vCPUs (AMD EPYC).", "r²SCAN DFPT permittivity and Born charges with their ground state (8 atoms, 144 k-points, 8×8×8 k-mesh for the field's response in a reduced basis): 4.0 min on 16 vCPUs (Intel Xeon).", "r²SCAN DFPT permittivity and Born charges with their ground state (8 atoms, 600 k-points, 2,112-point k-mesh for the field's response in a reduced basis): 7.8 min on 32 vCPUs (AMD EPYC).", "Together these used 7.7 vCPU-hours."]}}